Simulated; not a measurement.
{"formula": "AgPdCl6", "space_group": "C2/c", "property": "relaxed structure and formation energy", "method": {"name": "r²SCAN+rVV10", "program": "dft", "known_error": "On layered crystals in our tests, it missed measured formation enthalpies by 0.08 eV per atom and volumes by 1.9% on average. Its competing phases and elements may have used any of our builds. Put on one zero, their energies agreed within 0.13 meV per atom in nine of ten, but about one magnetic run in fifty ended in another state."}, "notes": ["A learned potential took the relaxation's first steps, and DFT finished it. No distortion of lower symmetry was looked for, except any that an order of spins or orbitals brings, so the crystal may be unstable against one.", "The hull is built from a list of measured and predicted phases of these elements, in the same method. Most of those were relaxed by a learned potential and then loosely by DFT, which in a few left the potential's cell as it was.", "In our tests the cohesive energies of 22 transition metals missed by 0.4 eV per atom on average, and a compound carries its elements' errors in proportion.", "A label such as Cl1 counts that element's sites, in the structure's order.", "Through its 6 Cl, Ag shares edges with 3 Pd. Through its 6 Cl, Pd shares edges with 3 Ag.", "The formation energy is relative to fcc Ag, fcc Pd (ferromagnetic in r²SCAN+rVV10, unlike the real metal; the moments lower that metal by about 10 meV per Pd atom) and Cl₂ molecules.", "Our list of phases has no other structure of this formula, so none was compared.", "Without a U, the gap in r²SCAN+rVV10 of a compound with moments on an open d shell can be several times too narrow.", "r²SCAN+rVV10 can choose the wrong magnetic order, or give one to a crystal that really has none."], "values": {"formation_energy_eV_per_atom": -0.581, "energy_above_hull_meV_per_atom": 0, "cohesive_energy_eV_per_atom": 2.52, "band_gap_eV": 0.32, "gap_is_direct": false, "least_direct_gap_eV": 0.38, "density_g_per_cm3": 3.73, "volume_Å3_per_atom": 23.79, "magnetic_order": "antiferromagnetic", "kind_of_order_is_decided_in_this_method": true, "net_moment_μB_per_formula_unit": 0.0, "dimensions_of_bonding": 2, "is_polar": false, "nearest_neighbours_Å": {"Pd–Cl": 2.3, "Ag–Cl": 2.49}, "neighbours": {"Ag": "6 Cl (2 at 2.49, 2 at 2.50 and 2 at 2.79 Å) [AgCl₆ octahedron, uneven bonds, angles 77 to 98°]", "Pd": "6 Cl (2 at 2.30, 2 at 2.34 and 2 at 2.36 Å) [PdCl₆ octahedron]", "Cl1": "1 Pd at 2.36 Å and 1 Ag at 2.49 Å (Pd–Cl–Ag 94°)", "Cl2": "1 Pd at 2.30 Å and 1 Ag at 2.79 Å (Pd–Cl–Ag 92°)", "Cl3": "1 Pd at 2.34 Å and 1 Ag at 2.50 Å (Pd–Cl–Ag 99°)"}, "shortest_distances_of_other_pairs_Å": {"Ag–Pd": 3.54}, "lowest_mixture_of_other_formulas": [{"formula": "Ag2PdCl6", "space_group": "Pnnm", "share_of_atoms": 0.562, "formation_energy_eV_per_atom": -0.67, "structure_is_from": "OQMD"}, {"formula": "PdCl3", "space_group": "C2/c", "share_of_atoms": 0.25, "formation_energy_eV_per_atom": -0.661, "structure_is_by_analogy": true}, {"formula": "Cl2", "space_group": "Cmce", "share_of_atoms": 0.188, "formation_energy_eV_per_atom": -0.207, "structure_is_from": "the Materials Project"}], "energy_above_that_mixture_meV_per_atom": 0}, "structure": {"cell": {"a": 6.478, "b": 10.59, "c": 11.12, "beta": 93.81}, "sites": [["Ag", "4e", 0, 0.0012, 0.25], ["Pd", "4e", 0, 0.3354, 0.25], ["Cl", "8f", 0.1477, 0.1768, 0.3771], ["Cl", "8f", 0.1439, 0.4875, 0.3773], ["Cl", "8f", 0.2077, 0.1654, 0.8623]], "relaxed_in": "r²SCAN+rVV10", "before_relaxation": {"source": "a guess, made by putting other elements into another crystal's structure, and relaxing or resizing it with learned potentials", "space_group": "C2/c", "cell": {"a": 6.412, "b": 11.092, "c": 11.057, "beta": 90.65}, "sites": [["Ag", "4e", 0, 0.0016, 0.25], ["Pd", "4e", 0, 0.3337, 0.25], ["Cl", "8f", 0.1426, 0.1833, 0.3738], ["Cl", "8f", 0.1511, 0.4809, 0.3734], ["Cl", "8f", 0.2021, 0.164, 0.8694]]}}, "notes_on_the_results": {"notes": ["The strongest bonds, judged by their lengths, form layers, and the shortest contact between those is Cl–Cl at 3.34 Å.", "The band gap is indirect, from a point near k = (0.29, 1, −0.42) to the zone-boundary point k = (0.5, 0.5, −0.5). The least direct gap lies at a point near k = (0.24, 0.66, 0.45). Here k is in the reciprocal axes of the conventional cell."]}, "run_times": {"relaxation_and_ground_state": ["The learned potential PET-MAD, first guess at the structure, which DFT may not use (16 atoms): 10 s on 4 vCPUs (Intel Xeon).", "r²SCAN+rVV10 single point, 2 runs (16 atoms): 25 s (48 k-points, light settings) and 30 s (24 k-points, spin-polarised) on 4 vCPUs (Intel Xeon).", "r²SCAN+rVV10 single point, 12 runs (spin-polarised): from 11 s (16 atoms, 128 k-points) to 53 s (32 atoms, 40 k-points, light settings) on 16 vCPUs, summing to 5.7 min.", "r²SCAN+rVV10 relaxation, 3 runs (16 atoms, 108 k-points, spin-polarised): from 21 s (2 steps) to 39 s (14 steps) on 16 vCPUs, summing to 88 s.", "r²SCAN+rVV10 single point with band energies, 2 runs (16 atoms, 108 k-points, spin-polarised): 70 s (bands at 84 k-points) and 81 s (bands at 120 k-points) on 16 vCPUs (Intel Xeon).", "Together these used 2.7 vCPU-hours."]}}